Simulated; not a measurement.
{"material": "amorphous SiO₂/largely crystalline HfO₂ with an oxide layer of Ag", "family": "dipole layers between amorphous silica and largely crystalline hafnia", "design": {"dopant": "Ag", "codopant": null, "share": 50}, "added_cations_1e14_per_cm2": {"Ag": 7.26}, "method": "Learned potentials made this structure. NEP89 quenched the two films, and PET-MAD relaxed them, and then, with every mass set to 25 u, melted the middle of the stack at 5000 K, held it at 3200 K for 4.5 ps, cooled it to 1400 K in 9 ps and then to 100 K, and relaxed it. r²SCAN at 500 eV (PAW, Γ point, dipole correction) then relaxed it for up to 12 steps, towards 0.12 eV/Å. Atoms tagged 0 stayed where the potentials put them, and those tagged 2 moved as one body. The undoped stacks' and crystalline oxides' values were calculated beforehand in the DFT code, with the same PAW files. A threshold shift is the vacuum step of a blank, which is the same stack with a layer of HfO₂, less this stack's.", "check_against_measurements": "This method missed its check: for six elements, differences between mean shifts were 0.32 V off, where 0.25 was allowed and predicting no change gives 0.44. That supports a large change's direction, and not its size. The other quantities are unchecked. No measured shift was compared for Ag.", "limits": "There is no silicon channel, gate metal or fixed charge, and the layer was put at the interface by hand. The potentials have no explicit long-range electrostatics. PET-MAD's energies favour large dipoles more than r²SCAN's do, so it probably exaggerates differences between layers. The slab's free faces can set its gap. The melt's height is fixed by an assumed volume for each oxide, which the added thickness mostly repeats.", "note": "This is one small glass. Its step scatters from glass to glass by 0.6 to 1.2 V, depending on the layer, so only the mean of many is a prediction. A state's shares are as the DFT code divides it among the atoms, and another division would give other shares.", "zero_of_the_shifts": "The blank only adds HfO₂ to HfO₂, which should shift nothing, yet its vacuum step lies 0.26 ± 0.05 V from that of the stack with no layer, for an unknown cause. So the zero of these shifts is unsure by about that much, and those from the blank were mostly more negative than the measured ones.", "threshold_shift_of_all_cells_V": {"mean": -0.943, "standard_error": 0.082, "cells": 121, "mean_from_the_stack_with_no_layer": -0.669}, "r2SCAN": {"vacuum_step_hafnia_less_silica_eV": -1.538, "slab_gap_eV": 1.882, "highest_filled_state_shares": {"Si": 0.0, "O": 0.47, "Hf": 0.03, "Ag": 0.5}, "lowest_empty_state_shares": {"Si": 0.03, "O": 0.37, "Hf": 0.03, "Ag": 0.58}, "threshold_shift_V": -0.379, "largest_force_left_eV_per_angstrom": 0.107, "dopants": {"Ag": {"effective_coordination_number": 2.86, "oxygen_bond_angstrom": 2.284, "share_of_its_oxygens_on_Si": 0.36, "share_of_its_oxygens_on_Hf": 0.71}}, "Si_O_Si_bridges": 47, "oxygens_on_one_Si": 3, "O_O_bonds": 0}, "structure_from_the_learned_potentials": {"cell_angstrom": [10.5, 10.5, 28.0], "elements": "Si Si O O Si O Si O O O O O Si O O O Si O O O O Si O O Si O O O O O Si O O O O O O Si O O Si O O O Si O O O O O O Si O Si O O O Si O Si Si O Si Si Si Si Si O Si O Si O O O O Hf O Hf O O Hf O O Hf Hf Hf O Hf Hf O Hf O O O O O O O O Hf Hf O O O Hf Hf O Hf O O O O O Hf O O Hf Hf O O O Hf O O O O O Hf O O O Hf Hf O O O O Hf Hf Hf O O O O Ag Ag Ag O Ag O O Ag O Ag Ag Ag", "tags": "111011001010100101001111001110011000111011100111001000000111101000000110222122221111121121111222212122212212221121122211112111211122212211212121111111111111", "positions_angstrom": [[9.709, 6.976, 11.151], [0.96, 4.453, 11.161], [9.752, 7.564, 9.663], [8.092, 8.083, 7.502], [0.217, 2.827, 8.798], [5.759, 5.443, 10.085], [3.524, 4.917, 7.528], [3.116, 3.634, 6.583], [1.719, 9.664, 10.015], [4.098, 6.416, 5.036], [4.397, 3.562, 11.188], [0.769, 2.7, 5.607], [1.102, 9.37, 11.506], [2.774, 8.664, 6.006], [2.64, 6.227, 7.169], [7.726, 1.525, 9.394], [5.498, 5.743, 5.668], [0.44, 4.205, 9.631], [1.29, 6.825, 5.08], [4.812, 10.078, 5.6], [4.187, 8.963, 10.413], [4.03, 5.101, 10.64], [0.002, 5.69, 11.734], [3.611, 0.989, 10.49], [6.309, 0.128, 5.794], [5.06, 5.32, 7.174], [4.846, 8.669, 13.041], [2.43, 4.956, 11.348], [3.447, 4.808, 9.119], [6.863, 2.955, 7.237], [2.055, 2.389, 6.563], [5.222, 2.181, 8.996], [2.376, 8.684, 12.316], [10.346, 6.828, 7.421], [1.585, 2.335, 8.121], [8.13, 5.674, 8.515], [0.563, 0.321, 12.069], [7.602, 2.232, 10.857], [6.148, 1.758, 11.414], [6.619, 6.899, 5.612], [10.368, 1.689, 11.491], [10.386, 1.666, 9.874], [7.216, 9.393, 13.862], [3.594, 10.123, 8.035], [2.75, 7.057, 5.775], [7.797, 3.836, 10.564], [4.132, 6.598, 11.504], [5.135, 10.416, 15.182], [6.418, 1.572, 5.035], [9.166, 7.465, 5.18], [8.777, 1.738, 11.882], [3.431, 10.082, 6.428], [10.021, 4.987, 5.67], [7.791, 7.989, 5.895], [2.642, 0.963, 6.065], [6.151, 4.342, 5.061], [6.517, 0.387, 7.379], [3.91, 8.159, 11.811], [10.359, 8.318, 11.862], [3.289, 10.098, 9.654], [4.782, 2.142, 10.564], [9.66, 3.036, 7.59], [7.332, 5.298, 9.988], [9.029, 7.041, 8.341], [10.364, 6.546, 5.81], [6.956, 3.012, 5.604], [6.589, 1.735, 8.264], [8.534, 3.008, 5.208], [9.867, 3.431, 6.015], [0.602, 3.061, 11.994], [5.694, 9.111, 14.406], [7.341, 9.453, 5.342], [5.923, 7.366, 22.959], [8.316, 9.115, 20.952], [3.116, 0.365, 22.907], [5.638, 3.643, 17.226], [5.594, 2.116, 21.148], [9.732, 0.362, 21.437], [5.923, 0.366, 22.959], [3.066, 9.117, 20.95], [0.24, 7.513, 17.489], [2.066, 7.039, 18.184], [0.346, 3.655, 15.548], [2.965, 2.128, 18.729], [0.209, 3.696, 17.553], [7.067, 9.115, 22.537], [4.755, 5.582, 17.373], [8.104, 2.226, 18.83], [4.481, 7.366, 21.432], [0.978, 9.25, 18.486], [2.942, 9.067, 18.764], [4.2, 0.373, 19.292], [2.629, 0.366, 17.483], [5.594, 5.615, 21.147], [3.065, 2.117, 20.95], [0.674, 0.362, 22.963], [3.065, 5.619, 20.95], [4.093, 2.314, 16.962], [8.364, 3.867, 22.911], [8.249, 5.74, 18.75], [1.819, 5.613, 22.537], [5.923, 3.867, 22.961], [0.344, 9.114, 21.149], [6.96, 7.335, 19.221], [7.068, 5.615, 22.538], [1.818, 2.114, 22.537], [9.965, 5.604, 17.536], [7.068, 2.115, 22.538], [0.673, 3.864, 22.965], [3.114, 3.866, 22.906], [6.55, 3.767, 15.522], [4.31, 7.407, 19.316], [8.315, 2.117, 20.953], [5.719, 7.492, 17.548], [2.09, 4.14, 18.105], [3.115, 7.366, 22.908], [9.731, 7.363, 21.438], [4.482, 3.867, 21.433], [6.431, 1.701, 17.807], [9.468, 3.834, 19.308], [7.47, 6.478, 17.001], [3.325, 5.578, 18.81], [0.343, 5.614, 21.151], [6.524, 9.486, 17.769], [9.344, 9.123, 17.228], [9.522, 7.418, 19.288], [0.343, 2.114, 21.152], [4.946, 0.293, 17.138], [4.307, 3.744, 19.301], [0.393, 0.323, 15.54], [0.675, 7.364, 22.962], [1.82, 9.112, 22.536], [9.731, 3.863, 21.438], [5.732, 7.796, 15.381], [8.364, 7.366, 22.912], [8.364, 0.364, 22.91], [7.074, 4.064, 18.596], [8.148, 9.02, 18.857], [4.483, 0.367, 21.434], [0.196, 0.353, 17.503], [5.593, 9.116, 21.147], [9.123, 0.37, 19.245], [8.315, 5.618, 20.952], [0.418, 7.451, 15.514], [9.019, 10.279, 14.64], [6.368, 5.776, 14.765], [0.272, 5.55, 14.403], [0.982, 1.956, 18.547], [1.55, 9.156, 14.557], [9.316, 2.084, 17.262], [8.11, 6.397, 11.123], [8.626, 7.433, 15.226], [4.15, 8.851, 17.21], [8.667, 3.632, 15.23], [7.365, 7.705, 12.614], [1.971, 2.014, 15.575]]}, "structure_after_r2SCAN": {"cell_angstrom": [10.5, 10.5, 28.0], "elements": "Si Si O O Si O Si O O O O O Si O O O Si O O O O Si O O Si O O O O O Si O O O O O O Si O O Si O O O Si O O O O O O Si O Si O O O Si O Si Si O Si Si Si Si Si O Si O Si O O O O Hf O Hf O O Hf O O Hf Hf Hf O Hf Hf O Hf O O O O O O O O Hf Hf O O O Hf Hf O Hf O O O O O Hf O O Hf Hf O O O Hf O O O O O Hf O O O Hf Hf O O O O Hf Hf Hf O O O O Ag Ag Ag O Ag O O Ag O Ag Ag Ag", "tags": "111011001010100101001111001110011000111011100111001000000111101000000110222122221111121121111222212122212212221121122211112111211122212211212121111111111111", "positions_angstrom": [[9.664, 6.996, 11.149], [0.92, 4.452, 11.156], [9.732, 7.578, 9.659], [8.092, 8.083, 7.502], [0.213, 2.82, 8.798], [5.757, 5.373, 10.092], [3.524, 4.917, 7.528], [3.116, 3.634, 6.583], [1.628, 9.706, 9.994], [4.098, 6.416, 5.036], [4.378, 3.481, 11.185], [0.769, 2.7, 5.607], [1.033, 9.36, 11.493], [2.774, 8.664, 6.006], [2.64, 6.227, 7.169], [7.73, 1.516, 9.385], [5.498, 5.743, 5.668], [0.411, 4.199, 9.626], [1.29, 6.825, 5.08], [4.812, 10.078, 5.6], [4.021, 8.773, 10.216], [4.01, 5.015, 10.632], [0.003, 5.726, 11.683], [3.653, 0.871, 10.51], [6.309, 0.128, 5.794], [5.06, 5.32, 7.174], [4.778, 8.728, 12.712], [2.415, 4.867, 11.337], [3.436, 4.764, 9.108], [6.863, 2.955, 7.237], [2.055, 2.389, 6.563], [5.218, 2.15, 9.003], [2.278, 8.563, 12.216], [10.346, 6.828, 7.421], [1.585, 2.335, 8.121], [8.13, 5.674, 8.515], [0.571, 0.328, 12.082], [7.604, 2.214, 10.85], [6.16, 1.719, 11.413], [6.619, 6.899, 5.612], [10.36, 1.679, 11.494], [10.379, 1.663, 9.877], [6.976, 9.37, 13.796], [3.594, 10.123, 8.035], [2.75, 7.057, 5.775], [7.817, 3.814, 10.569], [4.106, 6.498, 11.49], [4.716, 10.378, 14.868], [6.418, 1.572, 5.035], [9.166, 7.465, 5.18], [8.764, 1.696, 11.877], [3.431, 10.082, 6.428], [10.021, 4.987, 5.67], [7.791, 7.989, 5.895], [2.642, 0.963, 6.065], [6.151, 4.342, 5.061], [6.517, 0.387, 7.379], [3.773, 8.058, 11.652], [10.243, 8.367, 11.852], [3.213, 10.048, 9.621], [4.782, 2.064, 10.569], [9.66, 3.036, 7.59], [7.331, 5.269, 9.976], [9.029, 7.041, 8.341], [10.364, 6.546, 5.81], [6.956, 3.012, 5.604], [6.589, 1.735, 8.264], [8.534, 3.008, 5.208], [9.867, 3.431, 6.015], [0.553, 3.068, 11.999], [5.416, 9.101, 14.172], [7.341, 9.453, 5.342], [5.332, 7.271, 22.574], [7.724, 9.02, 20.567], [2.524, 0.27, 22.522], [5.096, 3.561, 16.836], [5.002, 2.021, 20.764], [9.141, 0.267, 21.053], [5.331, 0.271, 22.575], [2.474, 9.022, 20.565], [-0.283, 7.444, 17.142], [1.535, 6.961, 17.816], [-0.245, 3.554, 15.157], [2.403, 2.048, 18.354], [-0.339, 3.611, 17.158], [6.475, 9.02, 22.152], [4.202, 5.49, 16.986], [7.578, 2.131, 18.438], [3.89, 7.271, 21.048], [0.424, 9.155, 18.17], [2.386, 8.968, 18.398], [3.675, 0.275, 18.915], [2.037, 0.262, 17.188], [5.002, 5.52, 20.762], [2.474, 2.022, 20.566], [0.082, 0.267, 22.578], [2.474, 5.524, 20.566], [3.552, 2.206, 16.59], [7.772, 3.772, 22.527], [7.698, 5.642, 18.35], [1.227, 5.518, 22.153], [5.331, 3.772, 22.576], [-0.248, 9.019, 20.765], [6.414, 7.235, 18.809], [6.476, 5.52, 22.153], [1.227, 2.018, 22.153], [9.436, 5.527, 17.17], [6.476, 2.02, 22.153], [0.082, 3.769, 22.581], [2.522, 3.77, 22.521], [5.978, 3.682, 15.139], [3.76, 7.318, 18.928], [7.723, 2.022, 20.568], [5.176, 7.388, 17.151], [1.559, 4.054, 17.667], [2.523, 7.271, 22.524], [9.139, 7.268, 21.053], [3.89, 3.772, 21.049], [5.901, 1.618, 17.433], [8.915, 3.743, 18.912], [6.925, 6.349, 16.597], [2.775, 5.485, 18.417], [-0.249, 5.518, 20.766], [5.969, 9.392, 17.413], [8.821, 9.052, 16.854], [8.957, 7.331, 18.911], [-0.249, 2.019, 20.768], [4.448, 0.219, 16.816], [3.739, 3.657, 18.924], [0.117, 0.327, 15.216], [0.083, 7.268, 22.578], [1.228, 9.017, 22.152], [9.139, 3.768, 21.054], [5.282, 7.741, 15.055], [7.772, 7.271, 22.527], [7.773, 0.269, 22.525], [6.527, 3.967, 18.2], [7.614, 8.94, 18.471], [3.891, 0.272, 21.05], [-0.285, 0.278, 17.126], [5.002, 9.021, 20.762], [8.563, 0.282, 18.886], [7.723, 5.523, 20.568], [0.044, 7.55, 15.192], [8.766, 10.417, 14.29], [6.043, 5.712, 14.292], [-0.032, 5.558, 14.419], [0.431, 1.9, 18.189], [1.791, 9.125, 14.968], [8.793, 1.982, 16.874], [8.086, 6.38, 11.1], [8.188, 7.438, 14.919], [3.574, 8.771, 16.792], [8.084, 3.526, 14.802], [7.144, 7.818, 12.341], [1.586, 2.091, 15.045]]}, "run_times": ["melt and quench of 2 cells with the learned potential PET-MAD, 64 runs (156 atoms): 2,082 to 5,046 s each on 4 vCPUs (AMD EPYC, Intel Xeon).", "r²SCAN relaxation, 124 runs (156 atoms): 103 to 966 s each on 16 vCPUs (AMD EPYC, Intel Xeon).", "HSE06 single point, 4 runs (156 atoms): 426 to 676 s each on 16 vCPUs (AMD EPYC, Intel Xeon)."]}